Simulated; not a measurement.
{"formula": "Y2S3", "space_group": "P2_1/m", "property": "formation and cohesive energy", "units": {"formation energy": "eV per atom", "cohesive energy": "eV per atom"}, "notes": ["The measured volume is a single paper's, mostly at room temperature, and other papers' can differ from it by 1 or 2%.", "These energies are for 0 K, without zero-point motion, and without spin–orbit coupling unless their method names it.", "The starting structure is a measured one from the Crystallography Open Database, with 30 atoms in the primitive cell.", "A method without structure_from relaxed the crystal itself. Its time sums all of its runs on this crystal, with any search of magnetic orders. A method with structure_from starts from that ground state, whose runs its time leaves out, and so does one with relaxed_again_from, which then relaxes the crystal by its own method. Runs on elements and free atoms, which many crystals share, are mostly left out too. Machines differ, so like runs' times can differ severalfold. K-points are counted before symmetry."], "calculated": {"the local density approximation": [{"method": "LDA", "program": "our DFT code", "notes": ["Its PAW files were made for PBE, and in tests two programs' LDA formation energies typically differed by 0.01 eV per atom, and by 0.02 in oxides."], "values": {"formation energy": -2.196}, "volume_above_measured_percent": -4.8, "vCPU_hours": 0.3, "longest_run": "Our DFT code, LDA single point (30 atoms, 16 k-points, spin-polarised): 1.9 min on 4 vCPUs (Intel Xeon)"}], "GGAs": [{"method": "BLYP", "program": "our DFT code", "values": {"formation energy": -2.21}, "volume_above_measured_percent": 6.9, "vCPU_hours": 0.4, "longest_run": "Our DFT code, BLYP single point (30 atoms, 16 k-points, spin-polarised): 2.0 min on 4 vCPUs (Intel Xeon)"}, {"method": "PBE", "program": "VASP 6.6.1", "values": {"formation energy": -2.107}, "volume_above_measured_percent": 1.9}, {"method": "PBE", "program": "our DFT code", "values": {"formation energy": -2.113}, "volume_above_measured_percent": 1.8, "vCPU_hours": 0.32, "longest_run": "Our DFT code, PBE single point (30 atoms, 16 k-points, spin-polarised): 2.0 min on 4 vCPUs (Intel Xeon)"}, {"method": "PBEsol", "program": "our DFT code", "values": {"formation energy": -2.148}, "volume_above_measured_percent": -2.3, "vCPU_hours": 0.34, "longest_run": "Our DFT code, PBEsol single point (30 atoms, 16 k-points, spin-polarised): 2.2 min on 4 vCPUs (Intel Xeon)"}, {"method": "PBEsol", "program": "VASP 6.6.1", "values": {"formation energy": -2.144}, "volume_above_measured_percent": -2.2}, {"method": "revPBE", "program": "our DFT code", "values": {"formation energy": -2.045}, "volume_above_measured_percent": 4.2, "vCPU_hours": 0.36, "longest_run": "Our DFT code, revPBE single point (30 atoms, 16 k-points, spin-polarised): 2.1 min on 4 vCPUs (Intel Xeon)"}, {"method": "RPBE", "program": "our DFT code", "values": {"formation energy": -2.036}, "volume_above_measured_percent": 5.1, "vCPU_hours": 0.34, "longest_run": "Our DFT code, RPBE single point (30 atoms, 16 k-points, spin-polarised): 2.1 min on 4 vCPUs (Intel Xeon)"}], "GGAs with dispersion forces": [{"method": "BEEF-vdW", "program": "VASP 6.6.1", "values": {"formation energy": -2.155}, "volume_above_measured_percent": 2.9}, {"method": "optB86b-vdW", "program": "VASP 6.6.1", "values": {"formation energy": -2.224}, "volume_above_measured_percent": -0.4}, {"method": "PBE+D3", "program": "our DFT code", "values": {"formation energy": -2.195}, "volume_above_measured_percent": -1.7, "vCPU_hours": 0.33, "longest_run": "Our DFT code, PBE+D3 single point (30 atoms, 16 k-points, spin-polarised): 2.1 min on 4 vCPUs (Intel Xeon)"}, {"method": "rev-vdW-DF2", "program": "VASP 6.6.1", "values": {"formation energy": -2.22}, "volume_above_measured_percent": -0.2}, {"method": "revPBE+D3", "program": "our DFT code", "values": {"formation energy": -2.229}, "volume_above_measured_percent": -2.8, "vCPU_hours": 0.39, "longest_run": "Our DFT code, revPBE+D3 single point (30 atoms, 16 k-points, spin-polarised): 1.9 min on 4 vCPUs (Intel Xeon)"}, {"method": "rVV10", "program": "VASP 6.6.1", "values": {"formation energy": -2.194}, "volume_above_measured_percent": 2.7}, {"method": "vdW-DF-cx", "program": "VASP 6.6.1", "values": {"formation energy": -2.209}, "volume_above_measured_percent": -1.5}, {"method": "vdW-DF2", "program": "VASP 6.6.1", "values": {"formation energy": -2.31}, "volume_above_measured_percent": 7.8}, {"method": "vdW-DF3-opt2", "program": "VASP 6.6.1", "values": {"formation energy": -2.224}, "volume_above_measured_percent": -0.7}], "meta-GGAs": [{"method": "LAK", "program": "VASP 6.6.1", "values": {"formation energy": -2.375}, "volume_above_measured_percent": 4.4, "notes_on_the_results": {"notes": ["Its formation energy is from hcp Y (space group P6_3/mmc, ferromagnetic in LAK, unlike the real metal) and orthorhombic S₈ (space group Fddd)."]}}, {"method": "MS2", "program": "VASP 6.6.1", "values": {"formation energy": -2.286}, "volume_above_measured_percent": 1.0, "notes_on_the_results": {"notes": ["Its formation energy is from hcp Y (space group P6_3/mmc, ferromagnetic in MS2, unlike the real metal) and orthorhombic S₈ (space group Fddd)."]}}, {"method": "revTPSS", "program": "VASP 6.6.1", "notes": ["In our tests this functional took one or more elements, which it isn't run on, to energies that seem too low by over 0.1 eV per atom. A compound could do the same."], "values": {"formation energy": -2.205}, "volume_above_measured_percent": 1.1}, {"method": "r²SCAN", "program": "our DFT code", "values": {"formation energy": -2.399, "cohesive energy": 5.82}, "volume_above_measured_percent": 1.5, "vCPU_hours": 0.29, "longest_run": "Our DFT code, r²SCAN single point (30 atoms, 60 k-points): 15 s on 16 vCPUs (AMD EPYC)", "notes_on_the_results": {"notes": ["Its formation energy is from hcp Y (space group P6_3/mmc, ferromagnetic in r²SCAN, unlike the real metal; the moments lower it by about 40 meV per atom) and orthorhombic S₈ (space group Fddd)."]}}, {"method": "r²SCAN", "program": "VASP 6.6.1", "values": {"formation energy": -2.404, "cohesive energy": 5.82}, "volume_above_measured_percent": 1.5, "notes_on_the_results": {"notes": ["Its formation energy is from hcp Y (space group P6_3/mmc, ferromagnetic in r²SCAN, unlike the real metal; the moments lower it by about 40 meV per atom) and orthorhombic S₈ (space group Fddd)."]}}, {"method": "r²SCAN", "program": "ABINIT 10.8.3", "values": {"formation energy": -2.412}, "volume_above_measured_percent": 1.5, "notes_on_the_results": {"notes": ["Its formation energy is from hcp Y (space group P6_3/mmc, ferromagnetic in r²SCAN, unlike the real metal; the moments lower it by about 40 meV per atom) and orthorhombic S₈ (space group Fddd)."]}}, {"method": "r²SCAN+D3", "program": "our DFT code", "values": {"formation energy": -2.431}, "volume_above_measured_percent": 0.0, "vCPU_hours": 0.25, "longest_run": "Our DFT code, r²SCAN+D3 single point with band energies (30 atoms, 16 k-points, bands at 52 k-points): 15 s on 16 vCPUs (AMD EPYC)", "notes_on_the_results": {"notes": ["Its formation energy is from hcp Y (space group P6_3/mmc, ferromagnetic in r²SCAN+D3, unlike the real metal; the moments lower it by about 40 meV per atom) and orthorhombic S₈ (space group Fddd)."]}}, {"method": "r²SCAN+D4", "program": "our DFT code", "values": {"formation energy": -2.422}, "volume_above_measured_percent": 0.5, "vCPU_hours": 0.28, "longest_run": "Our DFT code, r²SCAN+D4 single point (30 atoms, 60 k-points): 17 s on 16 vCPUs (AMD EPYC)", "notes_on_the_results": {"notes": ["Its formation energy is from hcp Y (space group P6_3/mmc, ferromagnetic in r²SCAN+D4, unlike the real metal; the moments lower it by about 40 meV per atom) and orthorhombic S₈ (space group Fddd)."]}}, {"method": "r²SCAN+rVV10", "program": "our DFT code", "values": {"formation energy": -2.417, "cohesive energy": 6.0}, "volume_above_measured_percent": 0.3, "vCPU_hours": 0.25, "longest_run": "Our DFT code, r²SCAN+rVV10 single point with band energies (30 atoms, 16 k-points, bands at 52 k-points): 14 s on 16 vCPUs (AMD EPYC)", "notes_on_the_results": {"notes": ["Its formation energy is from hcp Y (space group P6_3/mmc, ferromagnetic in r²SCAN+rVV10, unlike the real metal; the moments lower it by about 40 meV per atom) and orthorhombic S₈ (space group Fddd)."]}}, {"method": "SCAN", "program": "VASP 6.6.1", "values": {"formation energy": -2.411}, "volume_above_measured_percent": 1.2, "notes_on_the_results": {"notes": ["Its formation energy is from hcp Y (space group P6_3/mmc, ferromagnetic in SCAN, unlike the real metal) and orthorhombic S₈ (space group Fddd)."]}}], "hybrid functionals": [{"method": "B3LYP", "program": "our DFT code", "values": {"formation energy": -2.429}, "volume_above_measured_percent": 5.0, "vCPU_hours": 1.7, "longest_run": "Our DFT code, B3LYP relaxation (30 atoms, 10 k-points, 7 steps): 74 s on 32 vCPUs (AMD EPYC)", "notes_on_the_results": {"notes": ["Its formation energy is from hcp Y (space group P6_3/mmc, antiferromagnetic in the lowest state that our search found in B3LYP, unlike the real metal) and orthorhombic S₈ (space group Fddd)."]}}, {"method": "HSE06", "program": "our DFT code", "values": {"formation energy": -2.328}, "volume_above_measured_percent": 0.9, "vCPU_hours": 1.3, "longest_run": "Our DFT code, HSE06 relaxation (30 atoms, 10 k-points, 5 steps): 81 s on 32 vCPUs (AMD EPYC)", "notes_on_the_results": {"notes": ["Its formation energy is from hcp Y (space group P6_3/mmc, ferromagnetic in the lowest state that our search found in HSE06, unlike the real metal; the moments lower it by about 50 meV per atom) and orthorhombic S₈ (space group Fddd)."]}}, {"method": "HSE06", "program": "VASP 6.6.1", "values": {"formation energy": -2.32}, "volume_above_measured_percent": 0.7, "notes_on_the_results": {"notes": ["Its formation energy is from hcp Y (space group P6_3/mmc, ferromagnetic in the lowest state that our search found in HSE06, unlike the real metal; the moments lower it by about 50 meV per atom) and orthorhombic S₈ (space group Fddd)."]}}, {"method": "HSE06+D3", "program": "our DFT code", "values": {"formation energy": -2.43}, "volume_above_measured_percent": -3.3, "vCPU_hours": 0.91, "longest_run": "Our DFT code, HSE06+D3 relaxation (30 atoms, 10 k-points, 6 steps): 47 s on 32 vCPUs (AMD EPYC)", "notes_on_the_results": {"notes": ["Its formation energy is from hcp Y (space group P6_3/mmc, antiferromagnetic in the lowest state that our search found in HSE06+D3, unlike the real metal) and orthorhombic S₈ (space group Fddd)."]}}, {"method": "HSEsol", "program": "our DFT code", "values": {"formation energy": -2.368}, "volume_above_measured_percent": -1.8, "vCPU_hours": 17, "longest_run": "Our DFT code, HSEsol relaxation (30 atoms, 10 k-points, 6 steps): 29 min on 32 vCPUs (AMD EPYC)", "notes_on_the_results": {"notes": ["Its formation energy is from hcp Y (space group P6_3/mmc, ferromagnetic in the lowest state that our search found in HSEsol, unlike the real metal) and orthorhombic S₈ (space group Fddd)."]}}, {"method": "PBE0", "program": "our DFT code", "values": {"formation energy": -2.342}, "volume_above_measured_percent": 0.9, "vCPU_hours": 1.3, "longest_run": "Our DFT code, PBE0 relaxation (30 atoms, 10 k-points, 4 steps): 82 s on 32 vCPUs (AMD EPYC)", "notes_on_the_results": {"notes": ["Its formation energy is from hcp Y (space group P6_3/mmc, ferromagnetic in the lowest state that our search found in PBE0, unlike the real metal) and orthorhombic S₈ (space group Fddd)."]}}, {"method": "r²SCAN0", "program": "our DFT code", "values": {"formation energy": -2.507}, "volume_above_measured_percent": 1.0, "vCPU_hours": 1.5, "longest_run": "Our DFT code, r²SCAN0 relaxation (30 atoms, 10 k-points, 4 steps): 78 s on 32 vCPUs (AMD EPYC)", "notes_on_the_results": {"notes": ["Its formation energy is from hcp Y (space group P6_3/mmc, antiferromagnetic in the lowest state that our search found in r²SCAN0, unlike the real metal) and orthorhombic S₈ (space group Fddd)."]}}, {"method": "r²SCANh", "program": "our DFT code", "values": {"formation energy": -2.445}, "volume_above_measured_percent": 1.3, "vCPU_hours": 2.1, "longest_run": "Our DFT code, r²SCANh relaxation (30 atoms, 10 k-points, 5 steps): 3.0 min on 32 vCPUs (Intel Xeon)", "notes_on_the_results": {"notes": ["Its formation energy is from hcp Y (space group P6_3/mmc, ferromagnetic in the lowest state that our search found in r²SCANh, unlike the real metal; the moments lower it by about 75 meV per atom) and orthorhombic S₈ (space group Fddd)."]}}]}, "without_a_value": [{"methods": ["AM05 in VASP"], "why": "Our set-up doesn't run it."}, {"methods": ["optB88-vdW in VASP"], "why": "Our set-up doesn't run it."}, {"methods": ["r²SCAN-L in VASP"], "why": "Our set-up doesn't run it."}, {"methods": ["OFR2 in VASP"], "why": "Our set-up doesn't run it."}]}